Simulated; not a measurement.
{"formula": "AuRh(SO4)2", "space_group": "C2/m", "property": "infrared spectrum", "method": {"name": "r²SCAN, from the harmonic vibrations at Γ and the Born charges", "program": "dft", "known_error": "In our tests of r²SCAN on 200 measured infrared and Raman lines of 41 crystals, half of the frequencies were within 1.6% and nine in ten within 7%, soft ones worst, but no intensity was compared with a measurement."}, "notes": ["By symmetry, the optical modes are 9Ag + 6Bg, seen in Raman spectra alone; and 7Au + 11Bu, seen in infrared spectra alone.", "Only a few kinds of bond are examined in naming a mode's motion, so it may also stretch others.", "The lines are at their harmonic, transverse frequencies, and a negative one is imaginary. Stability away from Γ wasn't calculated. Intensities are areas, averaged over directions and for a mole of the formula as it's written. A relative one has the largest as 100, and is null where symmetry forbids the line. Brackets give the direction of the field that is absorbed. Only the main shares of the kinetic energy are given.", "The values leave out spin–orbit coupling.", "The remaining notes are on the crystal's structure and ground state.", "In our tests on compounds of Rh, Ir, Pd, Pt or Au with oxygen or a halogen, the gap in r²SCAN was typically 30 to 50% narrower than HSE06's, which may itself be too wide.", "With spin–orbit coupling a gap in r²SCAN is usually too narrow, so it needn't be nearer the real one than the gap without."], "caution": "Some of these results are doubtful; see the notes after them.", "structure": {"cell": {"a": 8.079, "b": 5.206, "c": 8.03, "beta": 98.53}, "sites": [["Au", "2a", 0, 0, 0], ["Rh", "2c", 0, 0, 0.5], ["S", "4i", 0.3324, 0, 0.3069], ["O", "4i", 0.2349, 0, 0.1384], ["O", "4i", 0.2383, 0, 0.4507], ["O", "8j", 0.0578, 0.268, 0.6831]], "relaxed_in": "r²SCAN", "starting_structure": "a calculated one from the Alexandria database"}, "values": {"infrared_active_lines": 18, "strongest_line_cm-1": null, "as_calculated_for_the_unstable_structure": {"strongest_line_cm-1": 970, "its_intensity_km_per_mol": 4106, "total_intensity_km_per_mol": 11065, "highest_polar_longitudinal_frequency_cm-1": 1212, "lines": [{"frequency_cm-1": -110, "symmetry": "Bg", "relative_intensity": null, "raman_active": true, "kinetic_energy": "O 100%", "motion": "turns SO₄ groups"}, {"frequency_cm-1": 57, "symmetry": "Au (∥ b)", "relative_intensity": 0, "raman_active": false, "kinetic_energy": "O 71%, Au 22%", "motion": "turns SO₄ groups"}, {"frequency_cm-1": 62, "symmetry": "Au (∥ b)", "relative_intensity": 0, "raman_active": false, "kinetic_energy": "O 46%, Au 38%"}, {"frequency_cm-1": 75, "symmetry": "Bu (⊥ b)", "relative_intensity": 0, "raman_active": false, "kinetic_energy": "Au 57%, Rh 21%, O 16%"}, {"frequency_cm-1": 132, "symmetry": "Bu (⊥ b)", "relative_intensity": 0, "raman_active": false, "kinetic_energy": "Au 41%, O 37%, Rh 18%"}, {"frequency_cm-1": 134, "symmetry": "Ag", "relative_intensity": null, "raman_active": true, "kinetic_energy": "O 76%, S 24%", "motion": "shifts SO₄ groups"}, {"frequency_cm-1": 186, "symmetry": "Bg", "relative_intensity": null, "raman_active": true, "kinetic_energy": "O 74%, S 26%", "motion": "shifts SO₄ groups"}, {"frequency_cm-1": 194, "symmetry": "Au (∥ b)", "relative_intensity": 0, "raman_active": false, "kinetic_energy": "O 94%", "motion": "turns SO₄ groups"}, {"frequency_cm-1": 228, "symmetry": "Ag", "relative_intensity": null, "raman_active": true, "kinetic_energy": "O 72%, S 28%", "motion": "shifts SO₄ groups"}, {"frequency_cm-1": 249, "symmetry": "Bu (⊥ b)", "relative_intensity": 0, "raman_active": false, "kinetic_energy": "O 44%, Rh 35%, Au 15%"}, {"frequency_cm-1": 259, "symmetry": "Bg", "relative_intensity": null, "raman_active": true, "kinetic_energy": "O 100%", "motion": "turns SO₄ groups"}, {"frequency_cm-1": 280, "symmetry": "Au (∥ b)", "relative_intensity": 9, "raman_active": false, "kinetic_energy": "Rh 49%, O 49%"}, {"frequency_cm-1": 317, "symmetry": "Bu (⊥ b)", "relative_intensity": 3, "raman_active": false, "kinetic_energy": "O 53%, Rh 36%"}, {"frequency_cm-1": 340, "symmetry": "Ag", "relative_intensity": null, "raman_active": true, "kinetic_energy": "O 89%", "motion": "turns SO₄ groups"}, {"frequency_cm-1": 419, "symmetry": "Bu (⊥ b)", "relative_intensity": 2, "raman_active": false, "kinetic_energy": "O 54%, Rh 36%"}, {"frequency_cm-1": 436, "symmetry": "Ag", "relative_intensity": null, "raman_active": true, "kinetic_energy": "O 94%", "motion": "bends SO₄ groups"}, {"frequency_cm-1": 464, "symmetry": "Bu (⊥ b)", "relative_intensity": 1, "raman_active": false, "kinetic_energy": "O 79%", "motion": "bends SO₄ groups"}, {"frequency_cm-1": 490, "symmetry": "Au (∥ b)", "relative_intensity": 3, "raman_active": false, "kinetic_energy": "O 95%", "motion": "bends SO₄ groups"}, {"frequency_cm-1": 492, "symmetry": "Bg", "relative_intensity": null, "raman_active": true, "kinetic_energy": "O 100%", "motion": "bends SO₄ groups"}, {"frequency_cm-1": 545, "symmetry": "Bg", "relative_intensity": null, "raman_active": true, "kinetic_energy": "O 64%, S 36%", "motion": "bends SO₄ groups"}, {"frequency_cm-1": 563, "symmetry": "Bu (⊥ b)", "relative_intensity": 1, "raman_active": false, "kinetic_energy": "O 75%, S 24%", "motion": "bends SO₄ groups"}, {"frequency_cm-1": 565, "symmetry": "Ag", "relative_intensity": null, "raman_active": true, "kinetic_energy": "O 73%, S 27%", "motion": "bends SO₄ groups"}, {"frequency_cm-1": 565, "symmetry": "Au (∥ b)", "relative_intensity": 0, "raman_active": false, "kinetic_energy": "O 61%, S 31%", "motion": "bends SO₄ groups"}, {"frequency_cm-1": 685, "symmetry": "Ag", "relative_intensity": null, "raman_active": true, "kinetic_energy": "O 75%, S 25%", "motion": "bends SO₄ groups"}, {"frequency_cm-1": 695, "symmetry": "Bu (⊥ b)", "relative_intensity": 6, "raman_active": false, "kinetic_energy": "O 71%, S 25%", "motion": "bends SO₄ groups"}, {"frequency_cm-1": 970, "symmetry": "Au (∥ b)", "relative_intensity": 100, "raman_active": false, "kinetic_energy": "O 58%, S 42%", "motion": "stretches S–O antisymmetrically"}, {"frequency_cm-1": 985, "symmetry": "Bu (⊥ b)", "relative_intensity": 29, "raman_active": false, "kinetic_energy": "O 85%", "motion": "stretches S–O"}, {"frequency_cm-1": 1015, "symmetry": "Ag", "relative_intensity": null, "raman_active": true, "kinetic_energy": "O 96%", "motion": "stretches S–O"}, {"frequency_cm-1": 1041, "symmetry": "Bg", "relative_intensity": null, "raman_active": true, "kinetic_energy": "O 63%, S 37%", "motion": "stretches S–O antisymmetrically"}, {"frequency_cm-1": 1050, "symmetry": "Bu (⊥ b)", "relative_intensity": 68, "raman_active": false, "kinetic_energy": "O 70%, S 30%", "motion": "stretches S–O antisymmetrically"}, {"frequency_cm-1": 1105, "symmetry": "Ag", "relative_intensity": null, "raman_active": true, "kinetic_energy": "O 65%, S 35%", "motion": "stretches S–O antisymmetrically"}, {"frequency_cm-1": 1148, "symmetry": "Bu (⊥ b)", "relative_intensity": 45, "raman_active": false, "kinetic_energy": "O 65%, S 35%", "motion": "stretches S–O antisymmetrically"}, {"frequency_cm-1": 1227, "symmetry": "Ag", "relative_intensity": null, "raman_active": true, "kinetic_energy": "O 60%, S 40%", "motion": "stretches S–O antisymmetrically"}]}}, "ground_state": {"method": "r²SCAN", "program": "dft", "energy_above_hull_meV_per_atom": 67, "magnetic_order": "none"}, "notes_on_the_results": {"notes": ["No line or strength counts as a value, since the structure is unstable.", "The Born charges, as means over directions and each element's atoms, are 1.09 for Au, 3.04 for Rh, 4.72 for S and −1.70 for O. A line's dipole needn't follow from the mean Born charges, since their principal values run from 0.37 to 1.89 for Au, from 2.30 to 3.58 for Rh and from −3.75 to −0.69 for O.", "An imaginary frequency means that in r²SCAN the crystal would distort along that vibration. Moving the atoms along the vibration at 110i cm⁻¹ would lower the space group to P-1."]}, "run_times": {"this_property": ["r²SCAN DFPT Γ-point phonons, permittivity and Born charges with their ground state (12 atoms, 147 k-points, further k-points of its own for the field's response): 76 s on 16 vCPUs (Intel Xeon)."]}}